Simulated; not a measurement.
{"formula": "Bi2Cu5B4O14", "space_group": "P-1", "property": "Bader charges", "method": {"name": "r²SCAN, with Bader's analysis of the density", "program": "our DFT code", "known_error": "In our tests on over 100 crystals, our DFT code's and VASP's mean charges of an element differed by 0.01 e in the median, and by about 0.3 e at most, in perchlorates, where our DFT code's match a calculation with all the electrons."}, "notes": ["Sites are numbered by element in the order of the structure's list, and are given only where an element's atoms differ by 0.05 e or more.", "A Bader charge is not an oxidation state: in a salt it's usually smaller, and in an alloy it also counts how the atoms share the space.", "Our own script averages the atoms' charges, and gives any maximum of the density on a bond between two like atoms of a non-metal or metalloid to those atoms.", "The values leave out spin–orbit coupling.", "The remaining notes are on the crystal's structure and ground state.", "r²SCAN binds monovalent Cu in oxides too weakly against divalent Cu and the metal, by about 0.1 eV for each Cu atom in our test against measurement. So it makes Cu₂O unstable against CuO and Cu, though the real one is stable.", "r²SCAN can choose the wrong magnetic order, or give one to a crystal that really has none."], "caution": "The crystal's structure or ground state is in some doubt; see the notes after the results.", "values": {"mean_charges_e": {"Bi": 1.92, "Cu": 1.21, "B": 2.41, "O": -1.4}, "charges_of_unlike_sites_e": {"Cu1": 1.24, "Cu2": 1.18, "Cu3": 1.23, "Cu4": 1.2, "O1": -1.47, "O2": -1.44, "O3": -1.13, "O4": -1.65, "O5": -1.44, "O6": -1.17, "O7": -1.47}, "mean_basin_volumes_Å3": {"Bi": 22.3, "Cu": 10.1, "B": 1.6, "O": 13.8}}, "structure": {"cell": {"a": 3.525, "b": 9.123, "c": 10.129, "alpha": 68.03, "beta": 81.93, "gamma": 83.18}, "sites": [["Bi", "2i", 0.0104, 0.3551, 0.3275], ["Cu", "1a", 0, 0, 0], ["Cu", "1e", 0.5, 0.5, 0], ["Cu", "1f", 0.5, 0, 0.5], ["Cu", "2i", 0.4494, 0.8216, 0.8475], ["B", "2i", 0.0124, 0.8663, 0.3087], ["B", "2i", 0.3672, 0.7053, 0.1683], ["O", "2i", 0.0663, 0.1273, 0.5585], ["O", "2i", 0.1023, 0.0116, 0.8086], ["O", "2i", 0.1454, 0.3431, 0.118], ["O", "2i", 0.215, 0.7298, 0.294], ["O", "2i", 0.3874, 0.8276, 0.0399], ["O", "2i", 0.4426, 0.8031, 0.6648], ["O", "2i", 0.4905, 0.5534, 0.178]], "relaxed_in": "r²SCAN", "starting_structure": "a calculated one from the Open Quantum Materials Database"}, "ground_state": {"method": "r²SCAN", "program": "our DFT code", "energy_above_hull_meV_per_atom": 28, "magnetic_order": "ferrimagnetic"}, "notes_on_the_results": {"notes": ["The remaining notes are on the crystal's structure and ground state.", "The crystal's relaxation began in space group P1 with 25 atoms in the primitive cell, and ended within 0.03 Å of the higher symmetry of space group P-1.", "Without a U, the gap in r²SCAN of a compound with moments on an open d shell can be several times too narrow."]}, "run_times": {"this_property": ["Our DFT code, r²SCAN single point with Bader charges (25 atoms, 144 k-points, spin-polarised): 1.9 min on 16 vCPUs (AMD EPYC)."]}}